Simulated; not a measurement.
{"material": "amorphous Hf₀.₉Al₀.₁O₁.₉₅ on GaN", "family": "amorphous insulators on GaN and silicon carbide", "design": {"channel": "GaN", "host": "Hf", "guest": "Al", "share": 0.1, "nitrogen": 0}, "what": "one periodic stack of amorphous Hf₀.₉Al₀.₁O₁.₉₅ and GaN(0001), with two interfaces", "formula": "Al4Ga120Hf33H18N120O81", "method": "Quenched from the melt with the learned potential PET-MAD, and partly relaxed in r²SCAN with the channel's inner planes held. The barriers use this stack's line-up, HSE06 edges for the channel, and dielectric-dependent PBE0 edges for the vibrating glass. The channel is two mirrored halves, whose backs are capped with hydrogen and face each other across a gap.", "check_against_measurements": {"summary": "Barriers for holes were compared with 18 photoemission values from three groups, mostly of simple oxides on GaN. A change of insulator within one group's values was 0.63 eV off, against 1.03 eV for predicting no change, but among the metal oxides alone it was hardly better than predicting no change. Barriers for electrons failed the same check (1.6 eV off, no better than no change), and oxynitrides, the interface's own dipole and the other properties are unchecked.", "properties": {"barrier for holes": {"bar": "missed, with an error in a change of 0.63 eV, where 0.5 was allowed and predicting no change gives 1.03", "least_change_taken_as_resolved": "0.65 eV"}}, "failed": {"barrier for electrons": "an error in a change of 1.63 eV, against a bar of 0.50 and 1.60 for predicting no change"}}, "known_limit": "Against 12 measured cases on GaN and SiC, ten of this method's conduction edges were within about 0.8 eV, as often high as low. MgO's was about 3 eV too low, and that of an oxide of Al and Ti 1.5 eV too high. So a change in the barrier for electrons between insulators was no better than predicting none.", "caveats": ["By our own rule, a cell is partly crystallised if its cations' strongest Bragg peak is over half a perfect crystal's. Glassy ones have 0.15 to 0.4 of it, and some lie between.", "The hybrid's gaps of these glasses can miss those of real films by about 2 eV either way. Silica's is 9.9 eV against a measured 8.9 (Afanas'ev and Stesmans, 2000), and MgO's barriers on GaN are 2.3 eV for holes and 0.1 for electrons, against a measured 1.2 and 2.8 (Supardan and colleagues, 2019)."], "against_photoemission": "This very pair wasn't compared. In the check's HfO₂ on GaN, the barrier for holes is 0.31 eV above the median of 2 series of measurements (whose values span 1.3 eV). This design may miss by another amount.", "quench_ps": 13.8, "partly_crystallised": false, "strongest_bragg_peak_of_the_cations": 0.224, "barriers_ev": {"electrons": 1.768, "holes": 1.144}, "r2scan_gap_at_one_k_point_ev": 2.402, "largest_force_left_ev_angstrom": 0.062, "structure_from_learned_potential": {"lattice_angstrom": [[9.567, 5.524, 0.0], [-9.567, 5.524, 0.0], [0.0, 0.0, 44.633]], "sites_fractional": [["Ga", 0.0017, 0.5047, 0.6296], ["Ga", 0.1694, 0.8313, 0.6281], ["Ga", 0.0009, 0.9998, 0.6277], ["Ga", 0.1701, 0.333, 0.6298], ["Ga", 0.3308, 0.6646, 0.6306], ["Ga", 0.334, 0.1646, 0.6259], ["Ga", 0.496, 0.5002, 0.6271], ["Ga", 0.6665, 0.8296, 0.6295], ["Ga", 0.5025, 0.004, 0.6288], ["Ga", 0.6723, 0.3362, 0.6277], ["Ga", 0.8294, 0.6626, 0.6281], ["Ga", 0.8336, 0.1615, 0.628], ["N", 0.1687, 0.6658, 0.6137], ["N", 0.3352, 0.9983, 0.613], ["N", 0.1666, 0.1674, 0.6136], ["N", 0.3291, 0.4996, 0.6137], ["N", 0.4998, 0.8329, 0.6167], ["N", 0.5024, 0.3343, 0.6148], ["N", 0.665, 0.6657, 0.6134], ["N", 0.8322, 0.9953, 0.6138], ["N", 0.6695, 0.1669, 0.6138], ["N", 0.8361, 0.5014, 0.613], ["N", 0.0002, 0.8313, 0.6156], ["N", 0.0013, 0.3333, 0.6168], ["Ga", 0.1671, 0.6664, 0.5705], ["Ga", 0.3338, 0.9992, 0.5699], ["Ga", 0.1664, 0.1672, 0.5701], ["Ga", 0.3322, 0.5002, 0.5704], ["Ga", 0.4997, 0.8328, 0.5715], ["Ga", 0.5009, 0.334, 0.5704], ["Ga", 0.6668, 0.667, 0.5702], ["Ga", 0.8329, 0.9991, 0.5703], ["Ga", 0.6669, 0.1665, 0.5703], ["Ga", 0.834, 0.5002, 0.5701], ["Ga", 0.0001, 0.8326, 0.5709], ["Ga", 0.0007, 0.334, 0.5714], ["N", 0.0, 0.5, 0.5561], ["N", 0.1667, 0.8333, 0.5561], ["N", 0.0, 0.0, 0.5561], ["N", 0.1667, 0.3333, 0.5561], ["N", 0.3333, 0.6667, 0.5561], ["N", 0.3333, 0.1667, 0.5561], ["N", 0.5, 0.5, 0.5561], ["N", 0.6667, 0.8333, 0.5561], ["N", 0.5, 0.0, 0.5561], ["N", 0.6667, 0.3333, 0.5561], ["N", 0.8333, 0.6667, 0.5561], ["N", 0.8333, 0.1667, 0.5561], ["Ga", 0.0, 0.5, 0.5122], ["Ga", 0.1667, 0.8333, 0.5122], ["Ga", 0.0, 0.0, 0.5122], ["Ga", 0.1667, 0.3333, 0.5122], ["Ga", 0.3333, 0.6667, 0.5122], ["Ga", 0.3333, 0.1667, 0.5122], ["Ga", 0.5, 0.5, 0.5122], ["Ga", 0.6667, 0.8333, 0.5122], ["Ga", 0.5, 0.0, 0.5122], ["Ga", 0.6667, 0.3333, 0.5122], ["Ga", 0.8333, 0.6667, 0.5122], ["Ga", 0.8333, 0.1667, 0.5122], ["N", 0.1667, 0.6667, 0.4979], ["N", 0.3333, 1.0, 0.4979], ["N", 0.1667, 0.1667, 0.4979], ["N", 0.3333, 0.5, 0.4979], ["N", 0.5, 0.8333, 0.4979], ["N", 0.5, 0.3333, 0.4979], ["N", 0.6667, 0.6667, 0.4979], ["N", 0.8333, 1.0, 0.4979], ["N", 0.6667, 0.1667, 0.4979], ["N", 0.8333, 0.5, 0.4979], ["N", 0.0, 0.8333, 0.4979], ["N", 1.0, 0.3333, 0.4979], ["Ga", 0.1667, 0.6667, 0.4541], ["Ga", 0.3333, 1.0, 0.4541], ["Ga", 0.1667, 0.1667, 0.4541], ["Ga", 0.3333, 0.5, 0.4541], ["Ga", 0.5, 0.8333, 0.4541], ["Ga", 0.5, 0.3333, 0.4541], ["Ga", 0.6667, 0.6667, 0.4541], ["Ga", 0.8333, 1.0, 0.4541], ["Ga", 0.6667, 0.1667, 0.4541], ["Ga", 0.8333, 0.5, 0.4541], ["Ga", 0.0, 0.8333, 0.4541], ["Ga", 1.0, 0.3333, 0.4541], ["N", 0.0, 0.5, 0.4397], ["N", 0.1667, 0.8333, 0.4397], ["N", 0.0, 0.0, 0.4397], ["N", 0.1667, 0.3333, 0.4397], ["N", 0.3333, 0.6667, 0.4397], ["N", 0.3333, 0.1667, 0.4397], ["N", 0.5, 0.5, 0.4397], ["N", 0.6667, 0.8333, 0.4397], ["N", 0.5, 0.0, 0.4397], ["N", 0.6667, 0.3333, 0.4397], ["N", 0.8333, 0.6667, 0.4397], ["N", 0.8333, 0.1667, 0.4397], ["Ga", 0.0, 0.5, 0.3959], ["Ga", 0.1667, 0.8333, 0.3959], ["Ga", 0.0, 0.0, 0.3959], ["Ga", 0.1667, 0.3333, 0.3959], ["Ga", 0.3333, 0.6667, 0.3959], ["Ga", 0.3333, 0.1667, 0.3959], ["Ga", 0.5, 0.5, 0.3959], ["Ga", 0.6667, 0.8333, 0.3959], ["Ga", 0.5, 0.0, 0.3959], ["Ga", 0.6667, 0.3333, 0.3959], ["Ga", 0.8333, 0.6667, 0.3959], ["Ga", 0.8333, 0.1667, 0.3959], ["N", 0.1667, 0.6667, 0.3815], ["N", 0.3333, 1.0, 0.3815], ["N", 0.1667, 0.1667, 0.3815], ["N", 0.3333, 0.5, 0.3815], ["N", 0.5, 0.8333, 0.3815], ["N", 0.5, 0.3333, 0.3815], ["N", 0.6667, 0.6667, 0.3815], ["N", 0.8333, 1.0, 0.3815], ["N", 0.6667, 0.1667, 0.3815], ["N", 0.8333, 0.5, 0.3815], ["N", 0.0, 0.8333, 0.3815], ["N", 1.0, 0.3333, 0.3815], ["H", 0.3333, 1.0, 0.3587], ["H", 0.1667, 0.1667, 0.3587], ["H", 0.3333, 0.5, 0.3587], ["H", 0.5, 0.8333, 0.3587], ["H", 0.6667, 0.6667, 0.3587], ["H", 0.6667, 0.1667, 0.3587], ["H", 0.8333, 0.5, 0.3587], ["H", 0.0, 0.8333, 0.3587], ["H", 1.0, 0.3333, 0.3587], ["Ga", 0.0004, 0.5014, 0.9994], ["Ga", 0.1671, 0.8399, 0.998], ["Ga", 0.0028, 0.004, 0.001], ["Ga", 0.1638, 0.3365, 0.0006], ["Ga", 0.3341, 0.6665, 0.999], ["Ga", 0.342, 0.1732, 0.0018], ["Ga", 0.4984, 0.4988, 0.0011], ["Ga", 0.6686, 0.836, 0.0002], ["Ga", 0.5029, 0.006, 1.0], ["Ga", 0.6696, 0.3405, 0.0019], ["Ga", 0.8337, 0.6706, 0.0012], ["Ga", 0.8361, 0.1651, 0.999], ["N", 0.168, 0.6708, 0.0124], ["N", 0.3344, 0.0003, 0.0143], ["N", 0.1711, 0.1721, 0.0141], ["N", 0.3324, 0.5015, 0.0147], ["N", 0.5004, 0.8364, 0.0135], ["N", 0.5025, 0.3377, 0.0167], ["N", 0.6652, 0.6683, 0.0144], ["N", 0.8348, 0.0008, 0.0149], ["N", 0.671, 0.1701, 0.0136], ["N", 0.838, 0.5056, 0.0149], ["N", 0.0016, 0.8368, 0.0147], ["N", 0.9968, 0.3346, 0.0146], ["Ga", 0.167, 0.6675, 0.0572], ["Ga", 0.3331, 0.9992, 0.0581], ["Ga", 0.1674, 0.1676, 0.0581], ["Ga", 0.3333, 0.5004, 0.0582], ["Ga", 0.4999, 0.8336, 0.0577], ["Ga", 0.5002, 0.334, 0.0593], ["Ga", 0.6665, 0.667, 0.0582], ["Ga", 0.8335, 0.0002, 0.0583], ["Ga", 0.6675, 0.1668, 0.0578], ["Ga", 0.8345, 0.5009, 0.0584], ["Ga", 0.0006, 0.8338, 0.0582], ["Ga", 0.9993, 0.3335, 0.0581], ["N", 0.0, 0.5, 0.0725], ["N", 0.1667, 0.8333, 0.0725], ["N", 0.0, 0.0, 0.0725], ["N", 0.1667, 0.3333, 0.0725], ["N", 0.3333, 0.6667, 0.0725], ["N", 0.3333, 0.1667, 0.0725], ["N", 0.5, 0.5, 0.0725], ["N", 0.6667, 0.8333, 0.0725], ["N", 0.5, 0.0, 0.0725], ["N", 0.6667, 0.3333, 0.0725], ["N", 0.8333, 0.6667, 0.0725], ["N", 0.8333, 0.1667, 0.0725], ["Ga", 0.0, 0.5, 0.1164], ["Ga", 0.1667, 0.8333, 0.1164], ["Ga", 0.0, 0.0, 0.1164], ["Ga", 0.1667, 0.3333, 0.1164], ["Ga", 0.3333, 0.6667, 0.1164], ["Ga", 0.3333, 0.1667, 0.1164], ["Ga", 0.5, 0.5, 0.1164], ["Ga", 0.6667, 0.8333, 0.1164], ["Ga", 0.5, 0.0, 0.1164], ["Ga", 0.6667, 0.3333, 0.1164], ["Ga", 0.8333, 0.6667, 0.1164], ["Ga", 0.8333, 0.1667, 0.1164], ["N", 0.1667, 0.6667, 0.1307], ["N", 0.3333, 1.0, 0.1307], ["N", 0.1667, 0.1667, 0.1307], ["N", 0.3333, 0.5, 0.1307], ["N", 0.5, 0.8333, 0.1307], ["N", 0.5, 0.3333, 0.1307], ["N", 0.6667, 0.6667, 0.1307], ["N", 0.8333, 1.0, 0.1307], ["N", 0.6667, 0.1667, 0.1307], ["N", 0.8333, 0.5, 0.1307], ["N", 0.0, 0.8333, 0.1307], ["N", 1.0, 0.3333, 0.1307], ["Ga", 0.1667, 0.6667, 0.1746], ["Ga", 0.3333, 1.0, 0.1746], ["Ga", 0.1667, 0.1667, 0.1746], ["Ga", 0.3333, 0.5, 0.1746], ["Ga", 0.5, 0.8333, 0.1746], ["Ga", 0.5, 0.3333, 0.1746], ["Ga", 0.6667, 0.6667, 0.1746], ["Ga", 0.8333, 1.0, 0.1746], ["Ga", 0.6667, 0.1667, 0.1746], ["Ga", 0.8333, 0.5, 0.1746], ["Ga", 0.0, 0.8333, 0.1746], ["Ga", 1.0, 0.3333, 0.1746], ["N", 0.0, 0.5, 0.1889], ["N", 0.1667, 0.8333, 0.1889], ["N", 0.0, 0.0, 0.1889], ["N", 0.1667, 0.3333, 0.1889], ["N", 0.3333, 0.6667, 0.1889], ["N", 0.3333, 0.1667, 0.1889], ["N", 0.5, 0.5, 0.1889], ["N", 0.6667, 0.8333, 0.1889], ["N", 0.5, 0.0, 0.1889], ["N", 0.6667, 0.3333, 0.1889], ["N", 0.8333, 0.6667, 0.1889], ["N", 0.8333, 0.1667, 0.1889], ["Ga", 0.0, 0.5, 0.2328], ["Ga", 0.1667, 0.8333, 0.2328], ["Ga", 0.0, 0.0, 0.2328], ["Ga", 0.1667, 0.3333, 0.2328], ["Ga", 0.3333, 0.6667, 0.2328], ["Ga", 0.3333, 0.1667, 0.2328], ["Ga", 0.5, 0.5, 0.2328], ["Ga", 0.6667, 0.8333, 0.2328], ["Ga", 0.5, 0.0, 0.2328], ["Ga", 0.6667, 0.3333, 0.2328], ["Ga", 0.8333, 0.6667, 0.2328], ["Ga", 0.8333, 0.1667, 0.2328], ["N", 0.1667, 0.6667, 0.2471], ["N", 0.3333, 1.0, 0.2471], ["N", 0.1667, 0.1667, 0.2471], ["N", 0.3333, 0.5, 0.2471], ["N", 0.5, 0.8333, 0.2471], ["N", 0.5, 0.3333, 0.2471], ["N", 0.6667, 0.6667, 0.2471], ["N", 0.8333, 1.0, 0.2471], ["N", 0.6667, 0.1667, 0.2471], ["N", 0.8333, 0.5, 0.2471], ["N", 0.0, 0.8333, 0.2471], ["N", 1.0, 0.3333, 0.2471], ["H", 0.3333, 1.0, 0.27], ["H", 0.1667, 0.1667, 0.27], ["H", 0.3333, 0.5, 0.27], ["H", 0.5, 0.8333, 0.27], ["H", 0.6667, 0.6667, 0.27], ["H", 0.6667, 0.1667, 0.27], ["H", 0.8333, 0.5, 0.27], ["H", 0.0, 0.8333, 0.27], ["H", 1.0, 0.3333, 0.27], ["O", 0.0051, 0.5507, 0.6693], ["Hf", 0.9115, 0.7465, 0.7467], ["O", 0.5752, 0.3794, 0.9077], ["O", 0.8302, 0.6728, 0.9598], ["O", 0.4574, 0.2841, 0.758], ["O", 0.2786, 0.8197, 0.8421], ["O", 0.8023, 0.1484, 0.8216], ["O", 0.3371, 0.8745, 0.7183], ["O", 0.7586, 0.7714, 0.9079], ["O", 0.7171, 0.3468, 0.668], ["O", 0.3929, 0.4468, 0.7868], ["O", 0.2503, 0.2617, 0.9187], ["O", 0.1815, 0.5242, 0.8358], ["Hf", 0.1982, 0.0712, 0.9329], ["O", 0.8786, 0.3301, 0.8624], ["Hf", 0.9936, 0.3236, 0.825], ["O", 0.9884, 0.6802, 0.713], ["O", 0.6818, 0.8154, 0.6715], ["Hf", 0.1754, 0.6638, 0.8013], ["O", 0.2003, 0.3296, 0.6723], ["O", 0.8052, 0.9481, 0.8575], ["Hf", 0.316, 0.4564, 0.9314], ["O", 0.438, 0.5284, 0.7211], ["O", 0.4115, 0.6538, 0.8648], ["Hf", 0.6705, 0.3597, 0.7502], ["Hf", 0.1766, 0.945, 0.8154], ["Hf", 0.6953, 0.1846, 0.6938], ["O", 0.0926, 0.6831, 0.8971], ["O", 0.2239, 0.2717, 0.7353], ["O", 0.7981, 0.708, 0.7885], ["O", 0.7805, 0.7913, 0.7227], ["Hf", 0.8525, 0.9722, 0.9295], ["Hf", 0.2295, 0.6465, 0.877], ["O", 0.2894, 0.8874, 0.7852], ["Al", 0.8452, 0.516, 0.6896], ["O", 0.0053, 0.0579, 0.7233], ["O", 0.5563, 0.9545, 0.852], ["Hf", 0.9928, 0.4315, 0.7509], ["O", 0.7502, 0.0656, 0.7259], ["Hf", 0.6331, 0.6248, 0.6952], ["O", 0.1507, 0.3686, 0.9603], ["Hf", 0.7489, 0.1109, 0.8686], ["O", 0.0407, 0.7308, 0.8139], ["Hf", 0.616, 0.7714, 0.8778], ["O", 0.1417, 0.6317, 0.7576], ["O", 0.0854, 0.2311, 0.8447], ["Hf", 0.1763, 0.1551, 0.695], ["Hf", 0.5472, 0.2092, 0.9329], ["O", 0.1436, 0.8493, 0.9563], ["Hf", 0.8298, 0.9754, 0.6976], ["O", 0.3797, 0.7061, 0.8012], ["Hf", 0.3914, 0.0025, 0.8703], ["O", 0.8261, 0.5657, 0.9099], ["O", 0.7717, 0.518, 0.8487], ["Hf", 0.7567, 0.0921, 0.7735], ["O", 0.6612, 0.9459, 0.9052], ["O", 0.473, 0.5198, 0.6671], ["O", 0.204, 0.0182, 0.8588], ["O", 0.6747, 0.8569, 0.9586], ["Al", 0.2997, 0.4954, 0.6925], ["O", 0.5061, 0.6212, 0.9121], ["O", 0.4229, 0.3922, 0.8408], ["O", 0.6401, 0.901, 0.7961], ["Hf", 0.3804, 0.0224, 0.7484], ["Hf", 0.4957, 0.8459, 0.9365], ["O", 0.2367, 0.1383, 0.7948], ["Hf", 0.0005, 0.668, 0.9352], ["O", 0.8437, 0.3781, 0.7157], ["O", 0.6513, 0.3558, 0.9623], ["O", 0.3105, 0.1313, 0.6663], ["O", 0.9788, 0.4783, 0.8013], ["Hf", 0.7857, 0.8579, 0.8121], ["O", 0.0242, 0.2804, 0.7768], ["O", 0.1517, 0.4892, 0.7156], ["Hf", 0.4719, 0.9148, 0.81], ["O", 0.5597, 0.1711, 0.725], ["Hf", 0.7469, 0.399, 0.8828], ["O", 0.8104, 0.1209, 0.6693], ["O", 0.8814, 0.0035, 0.7779], ["O", 0.3785, 0.8304, 0.8999], ["O", 0.6208, 0.6942, 0.8352], ["Hf", 0.0349, 0.0526, 0.8638], ["Al", 0.3369, 0.9975, 0.6855], ["O", 0.9957, 0.5048, 0.9566], ["O", 0.1685, 0.4763, 0.9058], ["O", 0.7858, 0.6222, 0.6684], ["Hf", 0.4101, 0.5569, 0.8257], ["O", 0.3574, 0.67, 0.9575], ["Hf", 0.9705, 0.3206, 0.9302], ["O", 0.7921, 0.2844, 0.767], ["O", 0.4215, 0.0937, 0.8262], ["O", 0.5954, 0.1691, 0.8815], ["O", 0.0018, 0.0211, 0.6692], ["O", 0.0228, 0.9754, 0.9057], ["Hf", 0.0824, 0.1186, 0.7654], ["O", 0.9903, 0.9395, 0.8258], ["O", 0.6887, 0.5007, 0.7178], ["O", 0.0144, 0.0174, 0.9598], ["Hf", 0.6608, 0.5751, 0.9302], ["O", 0.3037, 0.6395, 0.6722], ["O", 0.7845, 0.2951, 0.9193], ["Hf", 0.8397, 0.5614, 0.8077], ["O", 0.21, 0.8392, 0.6684], ["O", 0.0671, 0.916, 0.7657], ["Al", 0.387, 0.3987, 0.7493], ["O", 0.3671, 0.1655, 0.9613], ["O", 0.3551, 0.0664, 0.9099], ["Hf", 0.1693, 0.6792, 0.701], ["O", 0.9213, 0.1478, 0.9005], ["O", 0.8648, 0.5465, 0.7609], ["O", 0.5182, 0.0177, 0.9568], ["O", 0.6468, 0.3904, 0.7962], ["O", 0.8673, 0.1557, 0.958], ["O", 0.5092, 0.0448, 0.6703], ["Hf", 0.4403, 0.2867, 0.8081], ["O", 0.4867, 0.4902, 0.9598], ["O", 0.5494, 0.0511, 0.775], ["O", 0.2683, 0.0577, 0.7172]]}, "structure_after_r2scan": {"lattice_angstrom": [[9.567, 5.524, 0.0], [-9.567, 5.524, 0.0], [0.0, 0.0, 44.633]], "sites_fractional": [["Ga", 0.0002, 0.5024, 0.6295], ["Ga", 0.1684, 0.8294, 0.6282], ["Ga", 0.9997, 0.9979, 0.6278], ["Ga", 0.1694, 0.331, 0.6299], ["Ga", 0.3296, 0.6619, 0.6306], ["Ga", 0.3326, 0.1625, 0.6262], ["Ga", 0.4954, 0.4983, 0.6273], ["Ga", 0.6657, 0.8271, 0.6296], ["Ga", 0.5007, 0.0017, 0.6289], ["Ga", 0.6713, 0.3335, 0.628], ["Ga", 0.8279, 0.6595, 0.6284], ["Ga", 0.8318, 0.1589, 0.6284], ["N", 0.1678, 0.664, 0.6138], ["N", 0.3341, 0.9965, 0.613], ["N", 0.1656, 0.1655, 0.6137], ["N", 0.3284, 0.4977, 0.6137], ["N", 0.499, 0.831, 0.6168], ["N", 0.5016, 0.3322, 0.6149], ["N", 0.6645, 0.6637, 0.6135], ["N", 0.8311, 0.9934, 0.6139], ["N", 0.6682, 0.1645, 0.6139], ["N", 0.8348, 0.4989, 0.6131], ["N", 0.9988, 0.829, 0.6157], ["N", 0.0, 0.3309, 0.6169], ["Ga", 0.1671, 0.6661, 0.5707], ["Ga", 0.3336, 0.9991, 0.57], ["Ga", 0.1663, 0.1671, 0.5702], ["Ga", 0.3321, 0.4999, 0.5705], ["Ga", 0.4996, 0.8327, 0.5716], ["Ga", 0.5009, 0.3337, 0.5706], ["Ga", 0.6667, 0.6667, 0.5703], ["Ga", 0.8326, 0.9988, 0.5704], ["Ga", 0.6667, 0.1663, 0.5705], ["Ga", 0.8339, 0.5001, 0.5702], ["Ga", 0.9998, 0.8324, 0.571], ["Ga", 0.0004, 0.3335, 0.5716], ["N", 0.0, 0.5, 0.5561], ["N", 0.1667, 0.8333, 0.5561], ["N", 0.0, 0.0, 0.5561], ["N", 0.1667, 0.3333, 0.5561], ["N", 0.3333, 0.6667, 0.5561], ["N", 0.3333, 0.1667, 0.5561], ["N", 0.5, 0.5, 0.5561], ["N", 0.6667, 0.8333, 0.5561], ["N", 0.5, 0.0, 0.5561], ["N", 0.6667, 0.3333, 0.5561], ["N", 0.8333, 0.6667, 0.5561], ["N", 0.8333, 0.1667, 0.5561], ["Ga", 0.0, 0.5, 0.5122], ["Ga", 0.1667, 0.8333, 0.5122], ["Ga", 0.0, 0.0, 0.5122], ["Ga", 0.1667, 0.3333, 0.5122], ["Ga", 0.3333, 0.6667, 0.5122], ["Ga", 0.3333, 0.1667, 0.5122], ["Ga", 0.5, 0.5, 0.5122], ["Ga", 0.6667, 0.8333, 0.5122], ["Ga", 0.5, 0.0, 0.5122], ["Ga", 0.6667, 0.3333, 0.5122], ["Ga", 0.8333, 0.6667, 0.5122], ["Ga", 0.8333, 0.1667, 0.5122], ["N", 0.1667, 0.6667, 0.4979], ["N", 0.3333, 1.0, 0.4979], ["N", 0.1667, 0.1667, 0.4979], ["N", 0.3333, 0.5, 0.4979], ["N", 0.5, 0.8333, 0.4979], ["N", 0.5, 0.3333, 0.4979], ["N", 0.6667, 0.6667, 0.4979], ["N", 0.8333, 1.0, 0.4979], ["N", 0.6667, 0.1667, 0.4979], ["N", 0.8333, 0.5, 0.4979], ["N", 0.0, 0.8333, 0.4979], ["N", 1.0, 0.3333, 0.4979], ["Ga", 0.1667, 0.6667, 0.4541], ["Ga", 0.3333, 1.0, 0.4541], ["Ga", 0.1667, 0.1667, 0.4541], ["Ga", 0.3333, 0.5, 0.4541], ["Ga", 0.5, 0.8333, 0.4541], ["Ga", 0.5, 0.3333, 0.4541], ["Ga", 0.6667, 0.6667, 0.4541], ["Ga", 0.8333, 1.0, 0.4541], ["Ga", 0.6667, 0.1667, 0.4541], ["Ga", 0.8333, 0.5, 0.4541], ["Ga", 0.0, 0.8333, 0.4541], ["Ga", 1.0, 0.3333, 0.4541], ["N", 0.0, 0.5, 0.4397], ["N", 0.1667, 0.8333, 0.4397], ["N", 0.0, 0.0, 0.4397], ["N", 0.1667, 0.3333, 0.4397], ["N", 0.3333, 0.6667, 0.4397], ["N", 0.3333, 0.1667, 0.4397], ["N", 0.5, 0.5, 0.4397], ["N", 0.6667, 0.8333, 0.4397], ["N", 0.5, 0.0, 0.4397], ["N", 0.6667, 0.3333, 0.4397], ["N", 0.8333, 0.6667, 0.4397], ["N", 0.8333, 0.1667, 0.4397], ["Ga", 0.0, 0.5, 0.3959], ["Ga", 0.1667, 0.8333, 0.3959], ["Ga", 0.0, 0.0, 0.3959], ["Ga", 0.1667, 0.3333, 0.3959], ["Ga", 0.3333, 0.6667, 0.3959], ["Ga", 0.3333, 0.1667, 0.3959], ["Ga", 0.5, 0.5, 0.3959], ["Ga", 0.6667, 0.8333, 0.3959], ["Ga", 0.5, 0.0, 0.3959], ["Ga", 0.6667, 0.3333, 0.3959], ["Ga", 0.8333, 0.6667, 0.3959], ["Ga", 0.8333, 0.1667, 0.3959], ["N", 0.1667, 0.6667, 0.3815], ["N", 0.3333, 1.0, 0.3815], ["N", 0.1667, 0.1667, 0.3815], ["N", 0.3333, 0.5, 0.3815], ["N", 0.5, 0.8333, 0.3815], ["N", 0.5, 0.3333, 0.3815], ["N", 0.6667, 0.6667, 0.3815], ["N", 0.8333, 1.0, 0.3815], ["N", 0.6667, 0.1667, 0.3815], ["N", 0.8333, 0.5, 0.3815], ["N", 0.0, 0.8333, 0.3815], ["N", 1.0, 0.3333, 0.3815], ["H", 0.3333, 1.0, 0.3587], ["H", 0.1667, 0.1667, 0.3587], ["H", 0.3333, 0.5, 0.3587], ["H", 0.5, 0.8333, 0.3587], ["H", 0.6667, 0.6667, 0.3587], ["H", 0.6667, 0.1667, 0.3587], ["H", 0.8333, 0.5, 0.3587], ["H", 0.0, 0.8333, 0.3587], ["H", 1.0, 0.3333, 0.3587], ["Ga", 0.0001, 0.4999, 0.9992], ["Ga", 0.1659, 0.8381, 0.9982], ["Ga", 0.0016, 0.0031, 0.0012], ["Ga", 0.1644, 0.3362, 0.9997], ["Ga", 0.3345, 0.667, 0.9984], ["Ga", 0.3396, 0.172, 0.0015], ["Ga", 0.4951, 0.4974, 0.0008], ["Ga", 0.6671, 0.8354, 0.0002], ["Ga", 0.5025, 0.0056, 0.0005], ["Ga", 0.6681, 0.3421, 0.0009], ["Ga", 0.8338, 0.67, 0.0013], ["Ga", 0.8361, 0.1645, 0.9991], ["N", 0.1677, 0.6698, 0.0123], ["N", 0.3335, 0.9998, 0.0142], ["N", 0.17, 0.1715, 0.014], ["N", 0.331, 0.502, 0.0146], ["N", 0.5, 0.8366, 0.0138], ["N", 0.501, 0.3366, 0.0164], ["N", 0.664, 0.667, 0.014], ["N", 0.8337, 0.9998, 0.0151], ["N", 0.6708, 0.172, 0.0131], ["N", 0.8374, 0.5041, 0.0147], ["N", 0.0015, 0.8362, 0.0149], ["N", 0.9978, 0.3342, 0.0143], ["Ga", 0.167, 0.6673, 0.057], ["Ga", 0.3329, 0.9992, 0.058], ["Ga", 0.1673, 0.1679, 0.058], ["Ga", 0.3329, 0.5004, 0.058], ["Ga", 0.4997, 0.8334, 0.0578], ["Ga", 0.5001, 0.3339, 0.059], ["Ga", 0.6662, 0.6667, 0.058], ["Ga", 0.8333, 1.0, 0.0584], ["Ga", 0.6678, 0.1676, 0.0576], ["Ga", 0.8343, 0.5005, 0.0582], ["Ga", 0.0006, 0.8337, 0.0582], ["Ga", 0.9996, 0.3336, 0.0579], ["N", 0.0, 0.5, 0.0725], ["N", 0.1667, 0.8333, 0.0725], ["N", 0.0, 0.0, 0.0725], ["N", 0.1667, 0.3333, 0.0725], ["N", 0.3333, 0.6667, 0.0725], ["N", 0.3333, 0.1667, 0.0725], ["N", 0.5, 0.5, 0.0725], ["N", 0.6667, 0.8333, 0.0725], ["N", 0.5, 0.0, 0.0725], ["N", 0.6667, 0.3333, 0.0725], ["N", 0.8333, 0.6667, 0.0725], ["N", 0.8333, 0.1667, 0.0725], ["Ga", 0.0, 0.5, 0.1164], ["Ga", 0.1667, 0.8333, 0.1164], ["Ga", 0.0, 0.0, 0.1164], ["Ga", 0.1667, 0.3333, 0.1164], ["Ga", 0.3333, 0.6667, 0.1164], ["Ga", 0.3333, 0.1667, 0.1164], ["Ga", 0.5, 0.5, 0.1164], ["Ga", 0.6667, 0.8333, 0.1164], ["Ga", 0.5, 0.0, 0.1164], ["Ga", 0.6667, 0.3333, 0.1164], ["Ga", 0.8333, 0.6667, 0.1164], ["Ga", 0.8333, 0.1667, 0.1164], ["N", 0.1667, 0.6667, 0.1307], ["N", 0.3333, 1.0, 0.1307], ["N", 0.1667, 0.1667, 0.1307], ["N", 0.3333, 0.5, 0.1307], ["N", 0.5, 0.8333, 0.1307], ["N", 0.5, 0.3333, 0.1307], ["N", 0.6667, 0.6667, 0.1307], ["N", 0.8333, 1.0, 0.1307], ["N", 0.6667, 0.1667, 0.1307], ["N", 0.8333, 0.5, 0.1307], ["N", 0.0, 0.8333, 0.1307], ["N", 1.0, 0.3333, 0.1307], ["Ga", 0.1667, 0.6667, 0.1746], ["Ga", 0.3333, 1.0, 0.1746], ["Ga", 0.1667, 0.1667, 0.1746], ["Ga", 0.3333, 0.5, 0.1746], ["Ga", 0.5, 0.8333, 0.1746], ["Ga", 0.5, 0.3333, 0.1746], ["Ga", 0.6667, 0.6667, 0.1746], ["Ga", 0.8333, 1.0, 0.1746], ["Ga", 0.6667, 0.1667, 0.1746], ["Ga", 0.8333, 0.5, 0.1746], ["Ga", 0.0, 0.8333, 0.1746], ["Ga", 1.0, 0.3333, 0.1746], ["N", 0.0, 0.5, 0.1889], ["N", 0.1667, 0.8333, 0.1889], ["N", 0.0, 0.0, 0.1889], ["N", 0.1667, 0.3333, 0.1889], ["N", 0.3333, 0.6667, 0.1889], ["N", 0.3333, 0.1667, 0.1889], ["N", 0.5, 0.5, 0.1889], ["N", 0.6667, 0.8333, 0.1889], ["N", 0.5, 0.0, 0.1889], ["N", 0.6667, 0.3333, 0.1889], ["N", 0.8333, 0.6667, 0.1889], ["N", 0.8333, 0.1667, 0.1889], ["Ga", 0.0, 0.5, 0.2328], ["Ga", 0.1667, 0.8333, 0.2328], ["Ga", 0.0, 0.0, 0.2328], ["Ga", 0.1667, 0.3333, 0.2328], ["Ga", 0.3333, 0.6667, 0.2328], ["Ga", 0.3333, 0.1667, 0.2328], ["Ga", 0.5, 0.5, 0.2328], ["Ga", 0.6667, 0.8333, 0.2328], ["Ga", 0.5, 0.0, 0.2328], ["Ga", 0.6667, 0.3333, 0.2328], ["Ga", 0.8333, 0.6667, 0.2328], ["Ga", 0.8333, 0.1667, 0.2328], ["N", 0.1667, 0.6667, 0.2471], ["N", 0.3333, 1.0, 0.2471], ["N", 0.1667, 0.1667, 0.2471], ["N", 0.3333, 0.5, 0.2471], ["N", 0.5, 0.8333, 0.2471], ["N", 0.5, 0.3333, 0.2471], ["N", 0.6667, 0.6667, 0.2471], ["N", 0.8333, 1.0, 0.2471], ["N", 0.6667, 0.1667, 0.2471], ["N", 0.8333, 0.5, 0.2471], ["N", 0.0, 0.8333, 0.2471], ["N", 1.0, 0.3333, 0.2471], ["H", 0.3333, 1.0, 0.27], ["H", 0.1667, 0.1667, 0.27], ["H", 0.3333, 0.5, 0.27], ["H", 0.5, 0.8333, 0.27], ["H", 0.6667, 0.6667, 0.27], ["H", 0.6667, 0.1667, 0.27], ["H", 0.8333, 0.5, 0.27], ["H", 0.0, 0.8333, 0.27], ["H", 1.0, 0.3333, 0.27], ["O", 0.0014, 0.5456, 0.6693], ["Hf", 0.9065, 0.7375, 0.7474], ["O", 0.5709, 0.3633, 0.9065], ["O", 0.8323, 0.6661, 0.9602], ["O", 0.4527, 0.2799, 0.7581], ["O", 0.2735, 0.8121, 0.8421], ["O", 0.8009, 0.1357, 0.8218], ["O", 0.3318, 0.8698, 0.7186], ["O", 0.7536, 0.755, 0.9115], ["O", 0.7149, 0.3403, 0.6682], ["O", 0.3876, 0.4419, 0.7873], ["O", 0.234, 0.2373, 0.9153], ["O", 0.1801, 0.5156, 0.8366], ["Hf", 0.1908, 0.0521, 0.9327], ["O", 0.8749, 0.3135, 0.8637], ["Hf", 0.9895, 0.3132, 0.8258], ["O", 0.9838, 0.6697, 0.7137], ["O", 0.6805, 0.8086, 0.6713], ["Hf", 0.1695, 0.6548, 0.8023], ["O", 0.1979, 0.3259, 0.6723], ["O", 0.7994, 0.931, 0.8578], ["Hf", 0.3117, 0.4317, 0.928], ["O", 0.4342, 0.5222, 0.7213], ["O", 0.415, 0.6569, 0.8659], ["Hf", 0.6654, 0.3513, 0.7508], ["Hf", 0.1716, 0.9375, 0.8158], ["Hf", 0.6907, 0.1775, 0.6944], ["O", 0.0873, 0.6728, 0.897], ["O", 0.2192, 0.2664, 0.7355], ["O", 0.7956, 0.7007, 0.7887], ["O", 0.7796, 0.7845, 0.7226], ["Hf", 0.8478, 0.9573, 0.93], ["Hf", 0.2297, 0.6431, 0.8776], ["O", 0.2835, 0.8792, 0.7856], ["Al", 0.8412, 0.5083, 0.6901], ["O", 0.0008, 0.054, 0.7233], ["O", 0.5495, 0.9554, 0.8507], ["Hf", 0.9879, 0.4244, 0.7515], ["O", 0.7436, 0.0562, 0.7259], ["Hf", 0.6306, 0.6179, 0.6955], ["O", 0.1537, 0.3586, 0.959], ["Hf", 0.7417, 0.0922, 0.868], ["O", 0.0352, 0.7236, 0.8138], ["Hf", 0.6185, 0.7445, 0.8788], ["O", 0.1375, 0.6218, 0.7589], ["O", 0.0809, 0.2206, 0.8451], ["Hf", 0.1725, 0.1508, 0.6953], ["Hf", 0.542, 0.2018, 0.9329], ["O", 0.1442, 0.8447, 0.9562], ["Hf", 0.8265, 0.9686, 0.6978], ["O", 0.3742, 0.6971, 0.8016], ["Hf", 0.3893, 0.9976, 0.8701], ["O", 0.8232, 0.5503, 0.9105], ["O", 0.7693, 0.5052, 0.8494], ["Hf", 0.7492, 0.0809, 0.7731], ["O", 0.6512, 0.9219, 0.9037], ["O", 0.4716, 0.5154, 0.6672], ["O", 0.1992, 0.0098, 0.8593], ["O", 0.6701, 0.8569, 0.9589], ["Al", 0.2963, 0.4906, 0.6928], ["O", 0.5039, 0.5729, 0.9073], ["O", 0.4138, 0.3833, 0.8414], ["O", 0.6342, 0.8912, 0.7961], ["Hf", 0.3728, 0.0155, 0.749], ["Hf", 0.4936, 0.8507, 0.9362], ["O", 0.2329, 0.1299, 0.7942], ["Hf", 0.9971, 0.66, 0.9353], ["O", 0.8393, 0.3695, 0.716], ["O", 0.645, 0.3638, 0.9611], ["O", 0.307, 0.1273, 0.6664], ["O", 0.9727, 0.469, 0.8029], ["Hf", 0.7812, 0.8507, 0.8123], ["O", 0.0211, 0.2738, 0.7774], ["O", 0.1481, 0.4849, 0.7155], ["Hf", 0.4658, 0.9052, 0.8097], ["O", 0.5532, 0.1639, 0.7251], ["Hf", 0.746, 0.3846, 0.8832], ["O", 0.8046, 0.1134, 0.6693], ["O", 0.8756, 0.9942, 0.7776], ["O", 0.3716, 0.8288, 0.9002], ["O", 0.6167, 0.6806, 0.8349], ["Hf", 0.0322, 0.0438, 0.8648], ["Al", 0.3337, 0.9939, 0.686], ["O", 0.9973, 0.4995, 0.9565], ["O", 0.1706, 0.4687, 0.9052], ["O", 0.7823, 0.6146, 0.6685], ["Hf", 0.4026, 0.5492, 0.8267], ["O", 0.3614, 0.6783, 0.9571], ["Hf", 0.9678, 0.3098, 0.9299], ["O", 0.7868, 0.2746, 0.7674], ["O", 0.4155, 0.0899, 0.8262], ["O", 0.5951, 0.1574, 0.8831], ["O", 0.9988, 0.0167, 0.6692], ["O", 0.0151, 0.9552, 0.906], ["Hf", 0.077, 0.1117, 0.7656], ["O", 0.9878, 0.9361, 0.8256], ["O", 0.6872, 0.4936, 0.7179], ["O", 0.0105, 0.0084, 0.96], ["Hf", 0.6553, 0.5492, 0.9319], ["O", 0.3002, 0.6338, 0.6721], ["O", 0.7814, 0.2866, 0.9214], ["Hf", 0.8351, 0.552, 0.8084], ["O", 0.2069, 0.8358, 0.6686], ["O", 0.0635, 0.9086, 0.7649], ["Al", 0.3814, 0.3935, 0.7498], ["O", 0.3604, 0.163, 0.9609], ["O", 0.3544, 0.06, 0.9102], ["Hf", 0.1653, 0.6739, 0.7008], ["O", 0.9142, 0.1308, 0.9008], ["O", 0.8609, 0.5358, 0.7616], ["O", 0.5184, 0.0195, 0.9575], ["O", 0.6412, 0.3828, 0.7966], ["O", 0.8689, 0.1522, 0.9586], ["O", 0.5049, 0.04, 0.6703], ["Hf", 0.434, 0.2809, 0.8084], ["O", 0.4758, 0.4826, 0.9598], ["O", 0.5433, 0.0415, 0.7745], ["O", 0.2635, 0.0531, 0.7173]]}, "definitions": "The barrier for holes is the channel's valence edge less the insulator's, and that for electrons is the insulator's conduction edge less the channel's. By our own rule, the glass's valence edge passes over one filled level for every 20 anions, which in oxides usually puts it 0.2 to 0.7 eV under the highest, and with nitrogen can put it further. Its conduction edge passes over up to as many empty levels that are spread over fewer than ten atoms.", "run_times": ["r²SCAN and HSE06 on the channel's crystal (4 atoms): 11 s on 16 vCPUs (Intel Xeon).", "melt, quench and vibrations of the glass with PET-MAD, 6 runs (103 atoms): 2,058 to 2,235 s each on 4 vCPUs (AMD EPYC).", "r²SCAN relaxation of the glass in the DFT code, 6 runs (103 atoms): 117 to 565 s each on 16 vCPUs (AMD EPYC, Intel Xeon).", "levels of the glass in the DFT code, once with HSE06 and twice with dielectric-dependent PBE0, 6 runs (103 atoms): 446 to 1,844 s each on 16 vCPUs (AMD EPYC, Intel Xeon).", "melt and quench of the insulator on the channel with PET-MAD, 10 runs (286 atoms): 1,303 to 2,314 s each on 16 vCPUs (AMD EPYC).", "r²SCAN relaxation of the stack in the DFT code, 10 runs (376 atoms): 416 to 977 s each on 16 vCPUs (AMD EPYC)."]}